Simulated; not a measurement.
{"material": "P6₃/mmc PtSn(10-10) on P-6m2 MoP(10-11)", "family": "joints between two conductors", "design": {"substrate": "MoP", "film": "PtSn", "fit": 1}, "method": "One abrupt interface between two stoichiometric slabs in vacuum, at 0 K, with the film strained to the substrate. Indices are on the axes of each space group's standard setting. Each crystal was relaxed beforehand in r²SCAN+rVV10 in VASP. The learned potential PET-MAD ranked its faces and endings, and with D3 chose the arrangement, and but for magnetic metals and some other magnets set the film's thinning and inner displacements and each slab's far face, which DFT holds as they are. r²SCAN+rVV10 in our DFT code (PAW, 480 eV, dipole correction) relaxed up to 6 Å on each side of the interface, and the same atoms of each slab alone, for up to three pairs of endings. The values are those of the pair with the highest work of separation less the cost of its two cuts, which is the potential's less what the bare slabs gain in DFT.", "check_against_measurements": {"summary": "The works were compared with published values for 30 pairs. The 6 pairs of solid elements, whose values rest on estimated surface energies, were 0.27 J/m² off (root mean square), but the 24 of a metal on a carbide, nitride or boride, mostly measured as liquid drops and then raised by 28% (the median by which the solid metals' calculated surface energies exceed their liquids' measured surface tensions), were 1.3 J/m² too high on average, and their differences hardly beat predicting none (1.15 against 1.26 J/m²). The work functions of 41 faces, nearly all of elements, were 0.31 eV off, and 0.11 eV too low on average. Works between other compounds, and the distance, are unchecked. About a fifth of the library was added after this comparison: most of its magnets, ordered alloys and semimetals, every crystal of over 24 atoms, and those with Pr, Nd or a noble gas.", "properties": {"work of separation": {"bar": "missed, with an error in a change of 1.18 J/m², against a bar of 0.45 and 1.44 for predicting no change", "least_change_taken_as_resolved": "1.45 J/m²"}, "contact potential": {"bar": "missed, with an error in a change of 0.41 eV, against a bar of 0.30 and 0.82 for predicting no change", "least_change_taken_as_resolved": "0.45 eV"}}}, "warnings": ["Nothing tests how far the two crystals would react in time, or whether this interface could be grown. Other faces, endings or oxygen contents can give very different values."], "substrate": {"formula": "MoP", "space_group": "P-6m2", "lattice_lengths_A": [3.229, 3.229, 3.18], "face": "(10-11)", "cells_in_the_ending": 1, "outer_planes_before_relaxing": "Mo, P at 0.4 Å, Mo at 2.1 Å, P at 2.5 Å", "on_the_relaxed_bare_face": "each element's outermost atom lies at a depth of 0.0 Å for P and 0.0 Å for Mo", "bare_work_function_eV": 4.42}, "film": {"formula": "PtSn", "space_group": "P6_3/mmc", "lattice_lengths_A": [4.128, 4.128, 5.466], "face": "(10-10)", "cells_in_the_ending": 1, "outer_planes_before_relaxing": "Sn, Pt₂ at 1.2 Å, Sn at 2.4 Å", "on_the_relaxed_bare_face": "each element's outermost atom lies at a depth of 0.0 Å for Sn and 1.0 Å for Pt", "note": "The lattice lengths are the unstrained crystal's, and the bare levels the strained film's.", "bare_work_function_eV": 4.5}, "fit": "4 cells of PtSn(10-10) on 7 of MoP(10-11), with [1-210] along [10-1-2], in 95.7 Å² and 148 atoms; the film is strained by +3.4% and +2.6% in the plane and −2.9% along its normal", "values": {"work_of_separation_J_per_m2": 2.2, "shortest_distance_across_A": 2.56, "contact_potential_eV": 0.08}, "standard_errors": {}, "definitions": {"work_of_separation_J_per_m2": "The energy to part the interface into two relaxed slabs, with the film still strained.", "shortest_distance_across_A": "The shortest distance between an atom of the substrate and one of the film.", "contact_potential_eV": "The film's work function less the substrate's, on the bare faces that join."}, "search": ["the learned potential PET-MAD, with D3's dispersion, relaxed 32 placings, and has a work of separation of 2.26 J/m² for this one", "MoP ends, before relaxing and in one cell of its face, in Mo, P at 0.4 Å, Mo at 2.1 Å, P at 2.5 Å", "PtSn ends, before relaxing and in one cell of its face, in Sn, Pt₂ at 1.2 Å, Sn at 2.4 Å"], "other_endings": [], "bonding": "shortest distance across 2.56 Å (Sn–P, the film's atom first); contacts within 1.17 times their covalent radii and 0.7 Å of both atoms' shortest: Sn–P 6.3 per nm² at 2.56–2.87 Å, Sn–Mo 8.4 per nm² at 2.87–3.12 Å, Pt–Mo 10.4 per nm² at 2.87–3.13 Å", "structure": {"cell_A": [[0.0, 8.469, 0.0], [-11.302, 4.235, 0.0], [0.0, 0.0, 38.4]], "symbols": "P Mo P Mo P Mo P Mo P Mo P Mo P Mo P Mo P Mo P Mo P Mo P Mo P Mo P Mo P Mo P Mo P Mo P Mo P Mo P Mo P Mo P Mo P Mo P Mo P Mo P Mo P Mo P Mo P Mo P Mo P Mo P Mo P Mo P Mo P Mo P Mo P Mo P Mo P Mo P Mo P Mo P Mo Sn Pt Pt Sn Sn Pt Pt Sn Sn Pt Pt Sn Sn Pt Pt Sn Sn Pt Pt Sn Sn Pt Pt Sn Sn Pt Pt Sn Sn Pt Pt Sn Sn Pt Pt Sn Sn Pt Pt Sn Sn Pt Pt Sn Sn Pt Pt Sn Sn Pt Pt Sn Sn Pt Pt Sn Sn Pt Pt Sn Sn Pt Pt Sn", "substrate_atoms": 84, "positions_from_the_learned_potential_A": [[-6.46, 9.64, 6.83], [-6.46, 3.62, 7.34], [-8.08, 11.44, 8.97], [-6.46, 9.61, 9.33], [-8.08, 9.01, 11.06], [-8.07, 11.43, 11.42], [-6.46, 10.83, 13.17], [-8.06, 9.02, 13.5], [-8.07, 4.17, 15.24], [-6.44, 10.83, 15.6], [-8.06, 10.1, 17.29], [-9.72, 8.31, 17.54], [-4.85, 5.41, 6.83], [-4.85, 7.85, 7.34], [-6.46, 7.21, 8.97], [-4.85, 5.37, 9.33], [-6.46, 4.77, 11.06], [-6.46, 7.19, 11.42], [-4.85, 6.59, 13.17], [-6.45, 4.78, 13.51], [-6.46, 8.4, 15.28], [-4.85, 6.6, 15.6], [-6.43, 5.88, 17.52], [-8.11, 4.1, 17.58], [-3.23, 9.64, 6.83], [-3.23, 3.62, 7.34], [-4.85, 2.97, 8.97], [-3.23, 9.61, 9.33], [-4.85, 9.01, 11.06], [-4.84, 2.96, 11.42], [-3.23, 2.35, 13.17], [-4.85, 9.01, 13.51], [-4.84, 4.17, 15.28], [-3.23, 2.36, 15.6], [-4.86, 10.12, 17.52], [-6.45, 8.29, 17.63], [-1.62, 5.41, 6.83], [-1.62, 7.85, 7.34], [-3.23, 7.21, 8.97], [-1.62, 5.37, 9.33], [-3.23, 4.77, 11.06], [-3.23, 7.19, 11.42], [-1.62, 6.59, 13.16], [-3.24, 4.78, 13.5], [-3.23, 8.41, 15.24], [-1.6, 6.59, 15.58], [-3.23, 5.86, 17.29], [-4.84, 4.05, 17.63], [-0.0, 1.17, 6.83], [-0.0, 3.62, 7.34], [-1.62, 2.97, 8.97], [-0.0, 1.14, 9.33], [-1.62, 9.01, 11.06], [-1.62, 2.96, 11.42], [-0.0, 2.35, 13.15], [-1.61, 9.01, 13.5], [-1.62, 4.16, 15.22], [-11.3, 6.6, 15.57], [-1.54, 1.66, 17.4], [-3.18, 8.33, 17.58], [-9.69, 9.64, 6.83], [-9.69, 12.09, 7.34], [-0.0, 7.21, 8.97], [-9.69, 9.61, 9.33], [-0.0, 4.77, 11.06], [-0.0, 7.19, 11.42], [-9.69, 10.82, 13.16], [-11.3, 9.01, 13.49], [-11.3, 12.64, 15.25], [-9.7, 10.83, 15.58], [-11.3, 10.15, 17.51], [-1.57, 4.07, 17.54], [-8.08, 5.41, 6.83], [-8.08, 7.85, 7.34], [-9.69, 7.21, 8.97], [-8.07, 5.37, 9.33], [-9.69, 4.77, 11.06], [-9.69, 7.19, 11.42], [-8.07, 6.59, 13.17], [-9.69, 4.78, 13.5], [-9.68, 8.4, 15.22], [-8.07, 6.59, 15.6], [-9.75, 5.89, 17.39], [-11.3, 12.53, 17.6], [-5.65, 8.93, 31.57], [-7.09, 6.81, 30.63], [-4.23, 6.82, 30.63], [-2.83, 4.7, 29.62], [-5.66, 6.82, 28.33], [-7.07, 8.94, 27.26], [-4.25, 8.94, 27.26], [-2.83, 6.82, 26.18], [-5.66, 8.94, 24.92], [-7.08, 6.81, 23.84], [-4.24, 6.83, 23.84], [-2.8, 4.7, 22.85], [-5.66, 6.77, 21.51], [-7.02, 8.9, 20.6], [-4.31, 8.89, 20.24], [-2.81, 6.67, 19.73], [-5.65, 4.7, 31.57], [-7.09, 11.05, 30.63], [-4.23, 2.58, 30.63], [-2.83, 8.93, 29.62], [-5.66, 2.59, 28.33], [-7.07, 4.7, 27.26], [-4.25, 4.7, 27.26], [-2.83, 2.59, 26.18], [-5.66, 4.7, 24.92], [-7.08, 11.07, 23.84], [-4.24, 2.58, 23.85], [-2.84, 8.95, 22.62], [-5.65, 2.54, 21.51], [-7.0, 4.65, 20.25], [-4.29, 4.67, 20.61], [-2.96, 2.66, 19.52], [-0.0, 4.7, 31.57], [-1.43, 2.58, 30.63], [-9.88, 6.82, 30.63], [-8.48, 4.7, 29.62], [-0.01, 2.59, 28.33], [-1.42, 4.7, 27.26], [-9.9, 8.94, 27.26], [-8.48, 6.82, 26.18], [-0.01, 4.7, 24.92], [-1.42, 2.55, 23.81], [-9.9, 6.79, 23.81], [-8.48, 4.71, 22.62], [-0.0, 2.41, 21.43], [-1.36, 4.63, 20.53], [-9.95, 8.86, 20.52], [-8.34, 6.89, 19.52], [-0.0, 0.46, 31.57], [-1.43, 6.81, 30.63], [-9.88, 11.05, 30.63], [-8.48, 8.93, 29.62], [-0.01, 6.82, 28.33], [-1.42, 8.94, 27.26], [-9.9, 4.7, 27.26], [-8.48, 11.06, 26.18], [-0.01, 0.47, 24.92], [-1.42, 6.85, 23.81], [-9.9, 11.09, 23.82], [-8.52, 8.93, 22.84], [-0.0, 6.86, 21.44], [-1.41, 8.9, 20.1], [-9.89, 4.66, 20.12], [-8.49, 10.91, 19.73]], "relaxed_positions_A": [[-6.46, 9.64, 6.83], [-6.46, 3.62, 7.34], [-8.08, 11.44, 8.97], [-6.46, 9.61, 9.33], [-8.08, 9.01, 11.06], [-8.07, 11.43, 11.42], [-6.46, 10.86, 13.18], [-8.07, 9.05, 13.51], [-8.07, 4.25, 15.26], [-6.44, 10.91, 15.63], [-8.08, 10.2, 17.28], [-9.7, 8.43, 17.61], [-4.85, 5.41, 6.83], [-4.85, 7.85, 7.34], [-6.46, 7.21, 8.97], [-4.85, 5.37, 9.33], [-6.46, 4.77, 11.06], [-6.46, 7.19, 11.42], [-4.85, 6.63, 13.18], [-6.46, 4.81, 13.52], [-6.46, 8.5, 15.28], [-4.87, 6.67, 15.63], [-6.45, 6.01, 17.47], [-8.12, 4.24, 17.65], [-3.23, 9.64, 6.83], [-3.23, 3.62, 7.34], [-4.85, 2.97, 8.97], [-3.23, 9.61, 9.33], [-4.85, 9.01, 11.06], [-4.84, 2.96, 11.42], [-3.23, 2.39, 13.18], [-4.85, 9.05, 13.52], [-4.84, 4.26, 15.27], [-3.24, 2.45, 15.62], [-4.86, 10.24, 17.47], [-6.45, 8.42, 17.7], [-1.62, 5.41, 6.83], [-1.62, 7.85, 7.34], [-3.23, 7.21, 8.97], [-1.62, 5.37, 9.33], [-3.23, 4.77, 11.06], [-3.23, 7.19, 11.42], [-1.62, 6.63, 13.18], [-3.23, 4.82, 13.51], [-3.23, 8.48, 15.26], [-1.58, 6.67, 15.62], [-3.23, 5.97, 17.28], [-4.86, 4.19, 17.69], [-0.0, 1.17, 6.83], [-0.0, 3.62, 7.34], [-1.62, 2.97, 8.97], [-0.0, 1.14, 9.33], [-1.62, 9.01, 11.06], [-1.62, 2.96, 11.42], [-0.0, 2.39, 13.16], [-1.62, 9.05, 13.51], [-1.61, 4.25, 15.24], [-11.3, 6.67, 15.58], [-1.57, 1.78, 17.35], [-3.19, 8.47, 17.64], [-9.69, 9.64, 6.83], [-9.69, 12.09, 7.34], [-0.0, 7.21, 8.97], [-9.69, 9.61, 9.33], [-0.0, 4.77, 11.06], [-0.0, 7.19, 11.42], [-9.69, 10.86, 13.18], [-11.3, 9.05, 13.5], [-11.3, 12.73, 15.26], [-9.72, 10.91, 15.62], [-11.3, 10.27, 17.53], [-1.6, 4.19, 17.61], [-8.08, 5.41, 6.83], [-8.08, 7.85, 7.34], [-9.69, 7.21, 8.97], [-8.07, 5.37, 9.33], [-9.69, 4.77, 11.06], [-9.69, 7.19, 11.42], [-8.07, 6.63, 13.18], [-9.69, 4.81, 13.51], [-9.69, 8.49, 15.23], [-8.06, 6.68, 15.62], [-9.74, 6.01, 17.35], [-11.31, 12.69, 17.68], [-5.66, 8.73, 31.61], [-7.09, 6.61, 30.67], [-4.23, 6.61, 30.67], [-2.83, 4.5, 29.66], [-5.66, 6.62, 28.37], [-7.08, 8.73, 27.3], [-4.25, 8.74, 27.3], [-2.84, 6.62, 26.21], [-5.66, 8.74, 24.95], [-7.07, 6.61, 23.89], [-4.24, 6.63, 23.88], [-2.81, 4.49, 22.85], [-5.67, 6.62, 21.54], [-7.0, 8.75, 20.56], [-4.27, 8.71, 20.34], [-2.8, 6.54, 19.73], [-5.66, 4.5, 31.61], [-7.09, 10.85, 30.67], [-4.23, 2.38, 30.67], [-2.83, 8.73, 29.66], [-5.66, 2.39, 28.37], [-7.08, 4.5, 27.3], [-4.25, 4.5, 27.3], [-2.84, 2.39, 26.21], [-5.66, 4.5, 24.95], [-7.08, 10.85, 23.88], [-4.25, 2.39, 23.89], [-2.84, 8.74, 22.7], [-5.65, 2.38, 21.54], [-7.05, 4.47, 20.35], [-4.32, 4.52, 20.55], [-2.97, 2.48, 19.51], [-0.01, 4.5, 31.61], [-1.44, 2.38, 30.67], [-9.88, 6.61, 30.67], [-8.48, 4.5, 29.66], [-0.01, 2.39, 28.37], [-1.43, 4.5, 27.3], [-9.9, 8.74, 27.3], [-8.49, 6.62, 26.21], [-0.01, 4.5, 24.95], [-1.42, 2.34, 23.84], [-9.91, 6.6, 23.85], [-8.48, 4.51, 22.71], [-0.01, 2.28, 21.45], [-1.39, 4.45, 20.51], [-9.94, 8.67, 20.5], [-8.34, 6.71, 19.5], [-0.01, 0.26, 31.61], [-1.44, 6.61, 30.67], [-9.88, 10.85, 30.67], [-8.48, 8.73, 29.66], [-0.01, 6.62, 28.37], [-1.43, 8.73, 27.3], [-9.9, 4.5, 27.3], [-8.49, 10.85, 26.21], [-0.01, 0.27, 24.95], [-1.42, 6.64, 23.86], [-9.9, 10.89, 23.86], [-8.52, 8.73, 22.85], [-0.01, 6.65, 21.49], [-1.39, 8.73, 20.18], [-9.93, 4.48, 20.19], [-8.52, 10.77, 19.73]], "largest_force_eV_per_A": 0.036}, "run_times": ["structure search with the learned potential PET-MAD and D3 (148 atoms): 173 s on 16 vCPUs (AMD EPYC).", "r²SCAN+rVV10 relaxation of a slab in our DFT code, 3 runs (64 to 148 atoms): 72 to 460 s each on 16 vCPUs (AMD EPYC).", "r²SCAN+rVV10 single point of a slab in our DFT code (148 atoms): 216 s on 60 vCPUs (AMD EPYC).", "r²SCAN+rVV10 single point of a slab in our DFT code, 2 runs (64 to 84 atoms): 43 to 87 s each on 16 vCPUs (AMD EPYC)."]}